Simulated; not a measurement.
{"formula": "C16H12N2S", "space_group": "P-1", "property": "refractive index and optical absorption", "method": {"name": "r²SCAN+rVV10 by independent particles, moved to HSE06's gap, without excitons, local fields, phonons or spin–orbit coupling", "program": "dft", "known_error": "In our tests on three crystals of molecules or rare-gas atoms the refractive index was 6 to 9% too high, partly because their relaxed cells are denser than the measured ones."}, "notes": ["Local fields, which are strong in a molecule or a molecular ion, would lower the index most along its bonds, and can halve the birefringence.", "The onsets rest on HSE06's gap, which is too narrow in such crystals, and leave out excitons, which lower a real edge and so take back much of that error, or reverse it. In our two tests, that gap lay 0.3 and 0.4 eV above the measured edge of absorption.", "Coordinates of k are in the reciprocal axes of the conventional cell.", "The remaining notes are on the crystal's structure and ground state.", "In a crystal of molecules, the gap in r²SCAN+rVV10 was typically 35 to 45% narrower than by G₀W₀ in our tests."], "values": {"refractive_index_at_long_wavelengths": 1.84, "electronic_permittivity": 3.37, "refractive_index_at_589_nm": 1.89, "refractive_index_at_589_nm_by_polarisation": {"at 49° from c": 1.68, "at 32° from a": 1.91, "at 44° from c": 2.07}, "birefringence_at_long_wavelengths": 0.328, "birefringence_at_589_nm": 0.385, "abbe_number": 20, "onset_of_direct_absorption_at_1_per_μm_eV": 3.84, "onset_above_band_gap_eV": 0.02, "onset_of_direct_absorption_at_10_per_μm_eV": 3.9, "direct_absorption_at_589_nm_per_μm": 0, "efficiency_of_an_ideal_solar_cell_0.5_μm_thick_by_direct_absorption_percent": 0.2}, "structure": {"cell": {"a": 7.913, "b": 8.825, "c": 10.165, "alpha": 105.06, "beta": 104.01, "gamma": 105.12}, "sites": [["C", "2i", 0.0463, 0.2225, 0.0251], ["C", "2i", 0.0629, 0.351, 0.1449], ["C", "2i", 0.0755, 0.5785, 0.8565], ["C", "2i", 0.1084, 0.8333, 0.0981], ["C", "2i", 0.1971, 0.5798, 0.3778], ["C", "2i", 0.2237, 0.4258, 0.2848], ["C", "2i", 0.2314, 0.6339, 0.9789], ["C", "2i", 0.2262, 0.3019, 0.3675], ["C", "2i", 0.2457, 0.7614, 0.1], ["C", "2i", 0.2445, 0.0787, 0.6247], ["C", "2i", 0.2655, 0.0938, 0.768], ["C", "2i", 0.2619, 0.9416, 0.5322], ["C", "2i", 0.3081, 0.9721, 0.8194], ["C", "2i", 0.3021, 0.8178, 0.5834], ["C", "2i", 0.3295, 0.8359, 0.7286], ["C", "2i", 0.3972, 0.476, 0.2548], ["H", "2i", 0.0894, 0.2566, 0.3778], ["H", "2i", 0.1189, 0.9307, 0.1932], ["H", "2i", 0.1541, 0.1674, 0.0272], ["H", "2i", 0.2156, 0.1753, 0.5858], ["H", "2i", 0.2537, 0.2029, 0.8388], ["H", "2i", 0.2571, 0.1968, 0.3075], ["H", "2i", 0.247, 0.93, 0.4208], ["H", "2i", 0.3273, 0.983, 0.9314], ["H", "2i", 0.3387, 0.5787, 0.9802], ["H", "2i", 0.3323, 0.364, 0.4736], ["H", "2i", 0.3647, 0.7412, 0.7674], ["H", "2i", 0.3658, 0.8043, 0.1964], ["N", "2i", 0.3237, 0.6787, 0.4942], ["N", "2i", 0.47, 0.4894, 0.7756], ["S", "2i", 0.0289, 0.4169, 0.6942]], "relaxed_in": "r²SCAN+rVV10", "starting_structure": "a measured one from the Crystallography Open Database"}, "ground_state": {"method": "r²SCAN+rVV10", "program": "dft", "energy_above_hull_meV_per_atom": 233, "magnetic_order": "none"}, "notes_on_the_results": {"notes": ["Every transition is moved up by 0.78 eV, which makes the least direct gap 3.84 eV, as in HSE06. That is also its band gap, to within 0.02 eV.", "The transition across r²SCAN+rVV10's least direct gap, at the zone-boundary point k = (0, 0.5, 0), is weak: its Kane energy 2|p|²/m is 0.35 eV, as a mean over polarisations. The first transition at that point whose mean Kane energy is 1 eV or more lies 1.17 eV higher. But absorption is strong just above that gap, so the transition across the least direct gap doesn't describe the edge.", "Some polarisation reaches 1 per μm at 3.84 eV, and at 4.46 eV all of them do, a spread of 0.62 eV. The first polarisation lies at 54° from c and the last at 34° from c, 85° apart. In between, the strongest absorption falls back to 0.51 per μm, at 4.33 eV.", "Up to 11 eV, the mean ε₂, smoothed by 0.1 eV, has peaks of 1.1 at 4.0 eV, 4.0 at 6.1 eV and 2.2 at 9.1 eV.", "The remaining notes are on the crystal's structure and ground state.", "Its volume ends 8% smaller than in the measured structure from which it began. The calculation leaves out thermal and zero-point expansion."]}, "run_times": {"this_property": ["HSE06 single point with band energies (62 atoms, 12 k-points, bands at 7 k-points): 37 s on 32 vCPUs (Intel Xeon).", "r²SCAN+rVV10 single point with independent-particle optics (62 atoms, 36 k-points, 243 bands, k·p interpolation between the k-points): 69 s on 16 vCPUs (Intel Xeon).", "r²SCAN+rVV10 single point with independent-particle optics (62 atoms, 36 k-points, 1 k-point for the optics, 87 empty bands): 57 s on 16 vCPUs (Intel Xeon).", "Together these used 53 vCPU-minutes."]}}